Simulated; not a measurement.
{"series": "Ti on Zn's site in different crystals, at a charge of +2, as a scatterer of heat", "what_changes": "the host, in order of its own conductivity", "about": "These values are gathered from the members' own records, and the series may have further members that aren't given here. A pair of members is compared in the methods that have both. The methods disagree on it if two put it in opposite orders, each by more than any stated margin, and it's otherwise too close to tell if one is within that margin. Signs are counted likewise. A percentage is null where the mean size is within the margin. Agreement between methods doesn't show that they're right.", "quantities": [{"quantity": "the thermal resistivity that 1e20 defects per cm³ add at 300 K, in m K/kW", "methods_and_checks": ["Each value is from VASP's force constants in that method, our T-matrix for one defect, and phono3py's Boltzmann equation, with our own sum over the three lowest branches. HSE06 and PBEsol take part of their force constants from r²SCAN, so the three aren't independent. Scattering by free carriers is left out, and for dopants that give them the measured added resistivity is typically four times r²SCAN's. For other impurities r²SCAN's is typically off by a factor of 1.6, either way. Both missed our pass mark of 1.5. Defects nearly always lower the conductivity, so the tally of signs says little here."], "members": [{"member": "ordered InGaZnO4", "r²SCAN": 5.9, "HSE06": 6.47, "PBEsol": 6.05}, {"member": "ZnO", "r²SCAN": 7.16, "HSE06": 6.35, "PBEsol": 7.17}], "agreement": {"all methods": {"on_each_member's_sign": {"agree": 2, "disagree": 0}, "on_each_pair's_order": {"agree": 0, "disagree": 1}}, "HSE06 against r²SCAN": {"on_each_member's_sign": {"agree": 2, "disagree": 0}, "on_each_pair's_order": {"agree": 0, "disagree": 1}, "mean_difference": -0.12, "mean_absolute_difference_as_percent_of_the_mean_size": 10.6, "mean_absolute_difference_in_changes_between_members_as_percent_of_their_mean_size": 109.5}, "PBEsol against r²SCAN": {"on_each_member's_sign": {"agree": 2, "disagree": 0}, "on_each_pair's_order": {"agree": 1, "disagree": 0}, "mean_difference": 0.08, "mean_absolute_difference_as_percent_of_the_mean_size": 1.2, "mean_absolute_difference_in_changes_between_members_as_percent_of_their_mean_size": 11.1}}}, {"quantity": "the fall in the conductivity, as a mean over directions, at 300 K with 1e20 defects per cm³, in per cent", "methods_and_checks": ["Each value is from VASP's force constants in that method, our T-matrix for one defect, and phono3py's Boltzmann equation, with our own sum over the three lowest branches. HSE06 and PBEsol take part of their force constants from r²SCAN, so the three aren't independent. Scattering by free carriers is left out, and for dopants that give them the measured added resistivity is typically four times r²SCAN's. For other impurities r²SCAN's is typically off by a factor of 1.6, either way. Both missed our pass mark of 1.5. Defects nearly always lower the conductivity, so the tally of signs says little here."], "members": [{"member": "ordered InGaZnO4", "r²SCAN": 12.7, "HSE06": 14.1, "PBEsol": 12.4}, {"member": "ZnO", "r²SCAN": 24.6, "HSE06": 24.7, "PBEsol": 24.0}], "agreement": {"margin": 1.0, "all methods": {"on_each_member's_sign": {"agree": 2, "disagree": 0}, "on_each_pair's_order": {"agree": 1, "disagree": 0}}, "HSE06 against r²SCAN": {"on_each_member's_sign": {"agree": 2, "disagree": 0}, "on_each_pair's_order": {"agree": 1, "disagree": 0}, "mean_difference": 0.75, "mean_absolute_difference_as_percent_of_the_mean_size": 4.0, "mean_absolute_difference_in_changes_between_members_as_percent_of_their_mean_size": 10.9}, "PBEsol against r²SCAN": {"on_each_member's_sign": {"agree": 2, "disagree": 0}, "on_each_pair's_order": {"agree": 1, "disagree": 0}, "mean_difference": -0.45, "mean_absolute_difference_as_percent_of_the_mean_size": 2.4, "mean_absolute_difference_in_changes_between_members_as_percent_of_their_mean_size": 2.5}}}, {"quantity": "the guest's mean stiffness against being moved alone, as a change in per cent from that of the atom that it replaces", "methods_and_checks": ["Each value is from VASP's force constants in that method, our T-matrix for one defect, and phono3py's Boltzmann equation, with our own sum over the three lowest branches. HSE06 and PBEsol take part of their force constants from r²SCAN, so the three aren't independent. Scattering by free carriers is left out, and for dopants that give them the measured added resistivity is typically four times r²SCAN's. For other impurities r²SCAN's is typically off by a factor of 1.6, either way. Both missed our pass mark of 1.5."], "members": [{"member": "ordered InGaZnO4", "r²SCAN": 183.0, "HSE06": 186.0, "PBEsol": 180.0}, {"member": "ZnO", "r²SCAN": 183.0, "HSE06": 193.0, "PBEsol": 182.0}], "agreement": {"margin": 2.0, "all methods": {"on_each_member's_sign": {"agree": 2, "disagree": 0}, "on_each_pair's_order": {"agree": 0, "disagree": 0, "too_close_to_tell": 1}}, "HSE06 against r²SCAN": {"on_each_member's_sign": {"agree": 2, "disagree": 0}, "on_each_pair's_order": {"agree": 0, "disagree": 0, "too_close_to_tell": 1}, "mean_difference": 6.5, "mean_absolute_difference_as_percent_of_the_mean_size": 3.6, "mean_absolute_difference_in_changes_between_members_as_percent_of_their_mean_size": null}, "PBEsol against r²SCAN": {"on_each_member's_sign": {"agree": 2, "disagree": 0}, "on_each_pair's_order": {"agree": 0, "disagree": 0, "too_close_to_tell": 1}, "mean_difference": -2.0, "mean_absolute_difference_as_percent_of_the_mean_size": 1.1, "mean_absolute_difference_in_changes_between_members_as_percent_of_their_mean_size": null}}}]}